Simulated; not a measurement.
{"formula": "VWF6", "space_group": "R-3", "property": "orbital make-up of the electronic states", "method": {"name": "r²SCAN+U (U = 1 eV on V and 3 eV on W), with Löwdin's projections of the states", "program": "our DFT code", "known_error": "In our tests on eleven compounds of Cr to Ni, VASP's U, which acts on other orbitals than our DFT code's, gave the d states 1 to 9 points more of the valence edge, in one made the lowest empty state another band's, and moved the d states' centre up by up to 0.4 eV and the anion's p down by up to 0.6 in the five where those were compared, while another choice of orbitals often changes a share by 10 to 60% of itself."}, "notes": ["Our DFT code projects the states on free atoms' orbitals, made orthogonal by Löwdin's method, and our own script averages over energy, so counts and shares are approximate.", "A shell's centre is the mean energy of the middle 80% of its filled states, over all its element's atoms, and its marks are the means around their 10% and 90% points. Its count includes its share of the bonds, so a formally empty shell has one too.", "What a shell has below the lowest energy that is counted, as in the 2s bands of N, O and F, is left out, so its count can be short.", "Energies are from the valence-band top, and states are counted down to −12 eV. A shell may have gaps between its marks, so its centre is a mean and needn't be a level. Weight in a distant band can pull a mark far out, and the centre too.", "The U lowers the filled states of the shell that it acts on and raises the empty ones, so these figures depend on its size.", "The shares of the highest filled and the lowest empty state are means over any states that are degenerate with them. Those within 0.3 eV can differ, since a flatter band nearby can outweigh that state.", "The rest of the states lies in shells that aren't named, such as most elements' outer s, or in no orbital, as between the atoms. Most metals' empty p shells aren't projected on, so their neighbours' counts and shares take in part of that weight.", "These states are calculated without spin–orbit coupling, which would split W 5d.", "The remaining notes are on the crystal's structure and ground state.", "The gap in r²SCAN+U may be too narrow, but a U on Mo or W can also open a gap in a crystal that is really a metal.", "The magnetic orders were compared without spin–orbit coupling, which is strong on W, and can change which is lowest.", "r²SCAN+U can choose the wrong magnetic order, or give one to a crystal that really has none."], "caution": "The crystal's structure or ground state is in some doubt; see the notes after the results.", "values": {"filled_shells": {"V 3d": {"electrons_per_atom": 3.3, "centre_eV": -0.95, "lower_mark_eV": -7.0, "upper_mark_eV": 0.0}, "W 5d": {"electrons_per_atom": 3.4, "centre_eV": -5.0, "lower_mark_eV": -8.5, "upper_mark_eV": -1.2}, "F 2p": {"electrons_per_atom": 5.6, "centre_eV": -6.51, "lower_mark_eV": -8.3, "upper_mark_eV": -5.4}}, "shares_within_0.3_eV_of_the_valence_band_top_percent": {"V 3d": 85, "F 2p": 9, "W 5d": 5, "the rest": 1}, "shares_within_0.3_eV_of_the_conduction_band_bottom_percent": {"W 5d": 64, "F 2p": 20, "V 3d": 12, "the rest": 4}, "shares_of_the_highest_filled_state_percent": {"V 3d": 84, "F 2p": 11, "W 5d": 4, "the rest": 1}, "shares_of_the_lowest_empty_state_percent": {"W 5d": 77, "F 2p": 19, "the rest": 4}, "other_spins_edge_below_the_valence_band_top_eV": 5.26, "other_spins_edge_above_the_conduction_band_bottom_eV": 1.81, "top_and_bottom_have_opposite_spins": false}, "structure": {"cell": {"a": 5.119, "c": 14.388}, "sites": [["V", "3a", 0, 0, 0], ["W", "3b", 0, 0, 0.5], ["F", "18f", 0.0104, 0.3726, 0.2502]], "relaxed_in": "r²SCAN+U (U = 1 eV on V and 3 eV on W)", "starting_structure": "a calculated one from the Alexandria database"}, "ground_state": {"method": "r²SCAN+U", "program": "our DFT code", "energy_above_hull_meV_per_atom": 13, "magnetic_order": "ferromagnetic"}, "notes_on_the_results": {"notes": ["The remaining notes are on the crystal's structure and ground state.", "The electrons with a U may settle in several states, and this is the lowest that a search found in this cell."]}, "run_times": {"this_property": ["Our DFT code, r²SCAN+U single point with density of states (8 atoms, 7×7×7 k-mesh, 13×13×13 k-mesh for the density of states, spin-polarised): 29 s on 16 vCPUs (AMD EPYC)."]}}